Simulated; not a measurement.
{"formula": "K4Nd3TbSe8", "space_group": "R-3m", "property": "effective masses", "method": {"name": "r²SCAN+rVV10 without spin–orbit coupling or phonons, as the bare bands' conductivity masses, averaged over each edge's carriers at 300 K", "program": "Our DFT code and BoltzTraP2 26.3.1", "known_error": "We have no test with 4f electrons in the core, and in our tests against HSE06 with spin–orbit coupling, r²SCAN's mean masses were 8% off for the electrons of 12 semiconductors and 13% off for the holes of nine, which were mostly too light."}, "notes": ["A carrier's mass is the harmonic mean over directions.", "The distance to the next band is the least at one k-point, among the states within 0.1 eV of the edge.", "Real 4f levels, which are left out, can lie within the gap, and then take the place of a band edge.", "Spin–orbit coupling splits a degenerate valence top, and can make the holes' density-of-states mass lighter.", "The calculated cell is nearly 4 copies of a smaller one. That folds the bands, so the next band can be the same one, brought from another wavevector.", "The remaining notes are on the crystal's structure and ground state.", "Nd and Tb are calculated as trivalent, with their 4f electrons held in the core, so those moments and levels are left out. Their PAW files are pslibrary's, regenerated with an added f projector that was set by agreement with VASP.", "The gap in r²SCAN+rVV10 is usually too narrow, but the 4f levels that are left out, above all Pr's and Tb's, can really lie inside a wide gap, and make the real one narrower still."], "values": {"electron_mass_mₑ": 0.61, "electron_masses_by_direction_mₑ": {"in the ab plane": 0.55, "along c": 0.81}, "electron_density_of_states_mass_mₑ": 0.81, "effective_density_of_conduction_states_at_300_K_per_cm3": 1.8e+19, "distance_to_the_next_conduction_band_eV": 0.03, "hole_mass_mₑ": 0.73, "hole_masses_by_direction_mₑ": {"in the ab plane": 0.53, "along c": 2.7}, "hole_density_of_states_mass_mₑ": 1.4, "effective_density_of_valence_states_at_300_K_per_cm3": 4.1e+19, "distance_to_the_next_valence_band_eV": 0.0}, "structure": {"cell": {"a": 8.56, "c": 22.706}, "sites": [["K", "3a", 0, 0, 0], ["K", "9e", 0.5, 0, 0], ["Nd", "9d", 0.5, 0, 0.5], ["Tb", "3b", 0, 0, 0.5], ["Se", "6c", 0, 0, 0.2385], ["Se", "18h", 0.1634, 0.8366, 0.5707]], "relaxed_in": "r²SCAN+rVV10", "starting_structure": "a calculated one from the Alexandria database"}, "ground_state": {"method": "r²SCAN+rVV10", "program": "our DFT code", "energy_above_hull_meV_per_atom": 2, "magnetic_order_without_4f_moments": "none"}, "notes_on_the_results": {"notes": ["Two bands meet at the valence top, to within 5 meV."]}, "run_times": {"this_property": ["Our DFT code, r²SCAN+rVV10 single point with band energies, 6 runs (16 atoms, 25 k-points): from 9 s (bands at 19 k-points) to 72 s (bands at 320 k-points) on 16 vCPUs (Intel Xeon), summing to 4.0 min.", "BoltzTraP2, band interpolation and Boltzmann transport (16 atoms, 7 bands, 483 irreducible k-points): 12 s on 4 vCPUs (AMD EPYC).", "Together these used 65 vCPU-minutes."]}}